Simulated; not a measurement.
{"formula": "AcFeTeO6", "space_group": "P-31c", "property": "Bader charges", "method": {"name": "r²SCAN+U (U = 2.5 eV on Fe), with Bader's analysis of the density", "program": "our DFT code", "known_error": "In our tests on over 100 crystals, our DFT code's and VASP's mean charges of an element differed by 0.01 e in the median, and by about 0.3 e at most, in perchlorates, where our DFT code's match a calculation with all the electrons."}, "notes": ["A Bader charge is not an oxidation state: in a salt it's usually smaller, and in an alloy it also counts how the atoms share the space.", "Our own script averages the atoms' charges, and gives any maximum of the density on a bond between two like atoms of a non-metal or metalloid to those atoms.", "The values leave out spin–orbit coupling.", "The remaining notes are on the crystal's structure and ground state.", "In our tests on oxides, the gap in r²SCAN with a U missed measured ones by 0.5 eV on average, and was about as often too wide as too narrow.", "r²SCAN+U can choose the wrong magnetic order, or give one to a crystal that really has none."], "structure": {"cell": {"a": 5.25, "c": 10.739}, "sites": [["Fe", "2c", "1/3", "2/3", 0.25], ["Ac", "2b", 0, 0, 0], ["Te", "2d", "2/3", "1/3", 0.25], ["O", "12i", 0.0143, 0.3852, 0.6477]], "relaxed_in": "r²SCAN+U (U = 2.5 eV on Fe)", "starting_structure": "a guess, made by putting other elements into another crystal's structure, and relaxing or resizing it with learned potentials"}, "values": {"mean_charges_e": {"Fe": 1.94, "Ac": 2.44, "Te": 3.43, "O": -1.3}, "mean_basin_volumes_Å3": {"Fe": 7.7, "Ac": 22.7, "Te": 8.5, "O": 14.9}}, "ground_state": {"method": "r²SCAN+U", "program": "our DFT code", "energy_above_hull_meV_per_atom": 0, "magnetic_order": "antiferromagnetic"}, "run_times": {"this_property": ["Our DFT code, r²SCAN+U single point with Bader charges (36 atoms, 96 k-points, spin-polarised): 3.6 min on 16 vCPUs (Intel Xeon)."]}}